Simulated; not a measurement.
{"material": "amorphous Ge₄₀Ga₁₁Se₄₉", "family": "infrared chalcogenide glasses", "design": {"base": "Se", "second": "Ga", "second_percent": 11, "third": "Ge", "third_percent": 40, "fourth": null, "fourth_percent": 0}, "nominal_atomic_percent": {"Ga": 11.0, "Ge": 40.0, "Se": 49.0}, "method": "A learned potential (a NEP) cooled 6 melts of about 100 atoms (starting temperature 1200 K) at 0.7 K/ps, under 0.3 GPa, and another, PET-MAD, annealed them. r²SCAN+rVV10 then relaxed each glass's atoms and volume at 0 K. The melts were cooled under a load, which was chosen to bring six trial glasses near their measured densities. So fast a quench leaves more disorder than a real glass has, and the composition may really crystallise or unmix. The cells were relaxed in r²SCAN+rVV10 at one k-point, without spin, first by VASP and then more tightly by our DFT code, which moved a cell's atoms by up to 0.95 Å. The density, the neighbours, the spectrum and HSE06's levels are our DFT code's, of the cells as it left them. The moduli, the formation energy and any dielectric constant are VASP's, of the cells as VASP had left them. A cell counts as relaxed if no force is over 0.15 eV/Å. A learned potential proposes how the ions follow a strain or a field, and directions in which it slides are pinned. That can leave one cell's modulus a fifth too high. The moduli are Voigt's averages, an upper bound. Neighbours are counted within 0.4 Å of the sum of their covalent radii but not across four-membered rings, and their means are over the atoms. The mean bond length averages each kind of bond's median. The formation energy is from the elements' crystals and molecules, whose runs had their own cutoff and k-meshes, with no correction. The electrons' responses are plain r²SCAN's. The spectrum is our DFT code's, of independent electrons on a 2×2×2 mesh, with the empty bands raised by HSE06's shift. Tauc's line is fitted where α is 100,000 to 400,000 per cm. The index is at 1550 nm, from that spectrum alone. The index leaves out the defects' absorption, below the Tauc gap or under 0.25 eV in r²SCAN. From that cut up to the foot of the range of Tauc's fit, or to 0.2 eV above the cut if that is higher, ε₂ is capped by a curve of Tauc's form, (1 − cut/E)², which is scaled to meet the spectrum there, so that ε₂ falls to zero with no step. That shape is a choice. The index's standard error holds the cut and the cap still. A nearly gapless cell's index can be a fifth from the others'. The gap between a cell's HSE06 levels is left out where its gap at Γ in r²SCAN+rVV10 is under 0.25 eV, as such a cell may have a lower state with spin. In plain r²SCAN the mean gap of the cells whose HSE06 gaps are given is 0.68 eV at Γ, but 0.53 eV on the spectrum's mesh, so a gap at Γ can overstate a cell's band gap.", "check_against_measurements": {"summary": "Against measurements on chalcogenide films and glasses, this method's mean error, and its root-mean-square error in a change, were: density 3% low and 4% (32 cases, and 1 with no value); Young's modulus 14% low and 20% (32 cases); index 7% high and 11% (18 cases); dielectric constant κ 4% high and 24% (8 cases, and 2 with no value); Tauc gap 22% low and 29% (27 cases). Over amorphous materials of all sorts, they were 1% high and 2% for 50 bond lengths, and 1% high and 13% for 53 coordination numbers. Between like materials the Tauc gap did no better than predicting no change. There were too few cases to judge dielectric constant κ. No formation energy or thermal conductivity was compared. The check didn't have the cap on the spectrum, or our DFT code's relaxation, spectra and levels, so the errors with those are untested.", "properties": {"density": {"bar": "met", "least_change_taken_as_resolved": "10%"}, "Young's modulus": {"bar": "missed, with an error in a change of 20%, against a bar of 13% and 44% for predicting no change", "least_change_taken_as_resolved": "22%"}, "refractive index": {"bar": "missed, with an error in a change of 11%, against a bar of 3.5% and 22% for predicting no change", "least_change_taken_as_resolved": "13%"}, "mean bond length": {"bar": "missed, with an error in a change of 2.7% among films, against a bar of 2% and 22% for predicting no change", "least_change_taken_as_resolved": "4%"}, "mean coordination number": {"bar": "missed, with an error in a change of 13% (15% among films), against a bar of 10% and 69% for predicting no change", "least_change_taken_as_resolved": "17%"}}, "failed": {"Tauc gap, between like materials": "an error in a change of 29%, against a bar of 9% and 24% for predicting no change"}}, "density_g_per_cm3": {"mean": 4.847, "standard_error": 0.016, "cells": 6}, "youngs_modulus_gpa": null, "refractive_index": {"mean": 3.363, "standard_error": 0.027, "cells": 6}, "static_dielectric_constant": {"mean": 18.176, "standard_error": 1.071, "cells": 2}, "tauc_gap_ev": {"mean": 0.879, "standard_error": 0.021, "cells": 6}, "mean_coordination": {"mean": 3.147, "standard_error": 0.007, "cells": 6}, "mean_bond_length_angstrom": {"mean": 2.49, "standard_error": 0.006, "cells": 6}, "formation_energy_ev_per_atom": {"mean": -0.221, "standard_error": 0.004, "cells": 6}, "reuss_lower_bound_on_youngs_modulus_gpa": null, "neighbours": {"Ga": {"Ge": {"number": 0.258, "median_distance_angstrom": 2.478}, "Se": {"number": 3.758, "median_distance_angstrom": 2.435}}, "Ge": {"Ga": {"number": 0.071, "median_distance_angstrom": 2.478}, "Ge": {"number": 1.314, "median_distance_angstrom": 2.529}, "Se": {"number": 2.172, "median_distance_angstrom": 2.506}}, "Se": {"Ga": {"number": 0.846, "median_distance_angstrom": 2.435}, "Ge": {"number": 1.771, "median_distance_angstrom": 2.506}}}, "spectrum": {"note": "Near and below the gap it includes the defect states that so fast a quench leaves. There one cell's transition can dominate, and so coarse a mesh can exaggerate it. Points that those lowest transitions dominate are left out.", "photon_energy_ev": [0.9, 1.4, 1.9, 2.4, 2.9, 3.4, 3.9], "epsilon_2": [1.131, 3.035, 5.236, 7.032, 8.557, 9.931, 11.318]}, "each_cells_hse06_gap_between_levels_at_gamma_ev": [0.712, 1.06, null, 0.748, 1.064, 1.248], "hse06_shift_of_the_spectrum_ev": 0.346, "each_cells_refractive_index": [3.36, 3.363, 3.265, 3.388, 3.468, 3.332], "notes_on_the_results": {"why_null": "Values of youngs_modulus_gpa and reuss_lower_bound_on_youngs_modulus_gpa that aren't known to be sound are left out.", "remarks": ["Cell 3 gave no response to a field. As VASP had left it, its gap in r²SCAN is under 0.25 eV, which is too narrow for a finite field.", "Cell 4 gave no response to a field. As VASP had left it, its gap in r²SCAN is under 0.25 eV on the spectrum's finer mesh, which is too narrow for a finite field, and its response is left out.", "HSE06's highest filled and lowest empty levels at Γ may be a defect's.", "HSE06's shift is how much further apart it puts the six levels on each side of the gap, on average, than r²SCAN does.", "Tauc's line is fitted to the cells' mean r²SCAN spectrum of independent electrons, raised by HSE06's shift, where α is 100,000 to 400,000 cm⁻¹.", "The cells that have a spectrum have a mean density of 4.847 g/cm³.", "The index depends on the place and the shape of its cut. With a linear ramp from 0.2 eV below the cut to 0.2 eV above it, in place of the cap, it would be 3.432."]}, "run_times": ["melt and quench on a learned NEP in LAMMPS, and an anneal on PET-MAD-S 1.6, 6 runs (97 to 103 atoms): 1,045 to 1,122 s each on 4 vCPUs (AMD EPYC, Intel Xeon).", "r²SCAN+rVV10 relaxation in our DFT code, 6 runs (97 to 103 atoms): 70 to 192 s each on 8 vCPUs (AMD EPYC).", "r²SCAN optical spectrum and HSE06 levels in our DFT code, 6 runs (97 to 103 atoms): 99 to 181 s each on 16 vCPUs (AMD EPYC, Intel Xeon)."]}